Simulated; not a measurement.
{"formula": "Cs3AsO4", "space_group": "Pnma", "property": "large polarons", "method": {"name": "r²SCAN, by Fröhlich's model and Feynman's solution of it, from the band masses, the Born charges and the vibrations at Γ", "program": "dft", "known_error": "In our tests on six simple semiconductors and halides, the electrons' coupling lay within 20% of the value that follows from measurements in five (listed by Devreese, arXiv:cond-mat/0004497) and was half of it in CuCl (whose measured phonon we took from memory), and holes, edges of d or f bands and compounds of Pb, Bi or Po weren't tested."}, "notes": ["Spin–orbit coupling is left out. Where an edge is made of the levels of As, other than s levels, it can change that carrier's mass severalfold, and the other values change with the mass.", "Masses are in electron masses, at the polar phonons' energy from each band edge, and α is the Fröhlich coupling. The model leaves out short-range forces, which can trap a carrier whatever its α.", "The remaining notes are on the crystal's structure and ground state.", "The gap in r²SCAN is typically 20 to 30% too narrow, by our tests."], "values": {"electron_frohlich_coupling": 3.76, "electron_polaron_binding_meV": 111, "electron_polaron_mass_m_e": 1.0, "hole_frohlich_coupling": 12.4, "hole_polaron_binding_meV": null, "hole_polaron_mass_m_e": null, "mean_longitudinal_polar_phonon_meV": 28}, "structure": {"cell": {"a": 12.536, "b": 9.062, "c": 6.63}, "sites": [["Cs", "4c", 0.0755, 0.25, 0.1423], ["Cs", "8d", 0.1451, 0.0071, 0.6882], ["As", "4c", 0.3871, 0.25, 0.7738], ["O", "4c", 0.2713, 0.25, 0.909], ["O", "4c", 0.4909, 0.25, 0.9404], ["O", "8d", 0.1069, 0.5953, 0.1291]], "relaxed_in": "r²SCAN", "starting_structure": "a measured one from the Crystallography Open Database"}, "ground_state": {"method": "r²SCAN", "program": "dft", "energy_above_hull_meV_per_atom": 0, "magnetic_order": "none"}, "notes_on_the_results": {"notes": ["ε∞ is 2.76 and ε₀ is 8.37, and 1/ε∞ − 1/ε₀, as a mean over directions, is 0.242. The longitudinal polar modes that screen most lie between 19 and 100 meV. One mean stands for them only roughly.", "Electrons, at Γ: the conductivity mass is 0.44, and α uses ⟨√m⟩² = 0.44. Summed over the polar modes, α is 3.76, and with a mean phonon of 28 meV the length √(ħ/2mω) is 17.6 Å. The polaron is bound by 111 meV, and its mass is 1.0.", "Holes, at Γ: the conductivity mass is 4.4, and α uses ⟨√m⟩² = 4.8. Summed over the polar modes, α is 12.39, and with a mean phonon of 28 meV the length √(ħ/2mω) is 5.3 Å. The polaron is bound by 537 meV, and its mass is 2400. With the band's anisotropy, the coupling is taken to add to the polaron's mass as α = 13.81 would in a round band. The polaron's binding and mass count as no value, since so strongly coupled a carrier may well trap itself and hop, which a large polaron's model doesn't describe."]}, "run_times": {"this_property": ["r²SCAN DFPT Γ-point phonons, permittivity and Born charges with their ground state (32 atoms, 12 k-points, further k-points of its own for the field's response): 7 s on one H100 GPU.", "r²SCAN single point with band energies (32 atoms, 12 k-points, bands at 56 k-points): 27 s on 16 vCPUs (AMD EPYC).", "Together these used 7.2 vCPU-minutes and 7 s of an H100."]}}